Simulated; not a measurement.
{"formula": "K3TbY2S6", "space_group": "C2/m", "property": "band gap", "method": {"name": "HSE06, without phonons or spin–orbit coupling", "program": "our DFT code", "known_error": "In our tests on six semiconductors with 4f electrons in the core, HSE06's gap was narrower than the measured one, mostly an edge of absorption, by 0.35 eV on average and by up to 0.6."}, "notes": ["HSE06's band edges were sought on its k-mesh, at points where the ground state's bands lie at or near their edges, and where its own levels pointed to a narrower gap. So a place that symmetry doesn't fix is usually taken from those bands, and is only rough.", "Real 4f levels can lie within the gap, and absorb light below it.", "Coordinates of k are in the reciprocal axes of the conventional cell.", "The remaining notes are on the crystal's structure and ground state.", "Tb is calculated as trivalent, with its 4f electrons held in the core, so their moment and levels are left out. Its PAW file is pslibrary's, regenerated with an added f projector that was set by agreement with VASP."], "structure": {"cell": {"a": 6.978, "b": 12.089, "c": 7.631, "beta": 107.75}, "sites": [["K", "2a", 0, 0, 0], ["K", "4g", 0, 0.3335, 0], ["Tb", "2d", 0, 0.5, 0.5], ["Y", "4h", 0, 0.1667, 0.5], ["S", "4i", 0.2341, 0, 0.7046], ["S", "8j", 0.2353, 0.3329, 0.7047]], "relaxed_in": "r²SCAN+rVV10", "starting_structure": "a calculated one from the Alexandria database"}, "values": {"band_gap_eV": 3.25, "gap_type": "indirect", "valence_top_at": "Γ", "conduction_bottom_at": "zone-boundary point k = (0, 1, 0)", "least_direct_gap_eV": 3.67, "least_direct_gap_at": "near k = (0, 0.89, 0)"}, "ground_state": {"method": "r²SCAN+rVV10", "program": "our DFT code", "energy_above_hull_meV_per_atom": 0, "band_gap_eV": 2.65, "magnetic_order_without_4f_moments": "none"}, "run_times": {"this_property": ["Our DFT code, HSE06 single point with band energies (12 atoms, 36 k-points, bands at 4 k-points): 1.9 min on 16 vCPUs (Intel Xeon)."]}}